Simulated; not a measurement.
{"formula": "ZnF2", "space_group": "P4_2/mnm", "property": "the elastic constants, and the bulk, shear and Young's moduli", "method": {"name": "small strains, starting from the crystal as relaxed in LAK", "program": "VASP 6.6.1", "run_in": "LAK", "as_run": ["VASP strained the relaxed crystal, in LAK."], "in_general": "The cell is strained slightly along each independent direction, its atoms are relaxed, and the elastic constants are read from the stresses, in the ground state's own method and magnetic order. The moduli are Hill's means for a dense polycrystal at 0 K. They say how a perfect crystal gives at first, and nothing of when it yields or breaks. Our DFT code, VASP or ABINIT gives the forces and stresses, and our own scripts fit the constants to them. Outside our DFT code they also relax the atoms, and they correct VASP's stress for its cutoff."}, "notes": ["VASP strained the relaxed crystal, in LAK."], "values": {"bulk_modulus_in_GPa": 120, "shear_modulus_in_GPa": 40, "Young's_modulus_in_GPa": 108}, "structure": {"cell": {"a": 4.726, "c": 3.152}, "sites": [["Zn", "2a", 0, 0, 0], ["F", "4f", 0.3033, 0.3033, 0]], "relaxed_in": "LAK", "starting_structure": "a measured one from the Crystallography Open Database"}, "notes_on_the_results": {"notes": ["Elastic constants in GPa (atoms relaxed under strains of about 1%, x along a and y in the plane of a and b): C₁₁ = 146, C₁₂ = 101, C₁₃ = 99.4, C₃₃ = 205, C₄₄ = 35.8, C₆₆ = 78.4.", "A polycrystal, by Hill's mean: bulk modulus 120 GPa, shear modulus 39.9 GPa, Young's modulus 108 GPa, Poisson's ratio 0.35."]}, "run_times": {"this_calculation": ["The learned potential PET-OMat, finite-difference Hessian to precondition DFT's relaxation, 4 runs (6 atoms): 19 to 20 s each on 4 vCPUs (AMD EPYC), summing to 79 s.", "VASP, LAK relaxation in a fixed cell for the elastic constants, 2 runs (6 atoms, 250 k-points, 4 steps): 1.9 to 2.4 min each on 16 vCPUs.", "VASP, LAK relaxation in a fixed cell for the elastic constants, 2 runs (6 atoms, 250 k-points, 2 steps): 2.2 to 2.3 min each on 4 vCPUs (AMD EPYC).", "Together these used 92 vCPU-minutes."]}}